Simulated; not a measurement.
{"property": "how strain changes a point defect's energies", "host": "rock-salt TiN", "formula": "TiN", "defect": "Be on a site of Ti", "symbol": "Be_Ti", "method": "Plane-wave PAW DFT, in a supercell of 128 sites with 6×6×6 k-points, Methfessel–Paxton smearing of 0.2 eV and the defect's own symmetry, at 0 K and without vibrations, dispersion or spin–orbit coupling. It started on that site and was rattled and relaxed, and no other site was searched. PBEsol relaxed the atoms to 0.005 eV/Å without strain, and to 0.01 at each strain of the series. r²SCAN and RPBE each moved the atoms again, without strain. Each method has its own lattice and elastic constants, and its cutoff's middle is 510 eV in PBEsol, 570 eV in r²SCAN and 510 eV in RPBE. Each relaxed cell was searched for lower electronic states of that symmetry. A strained one starts from the unstrained structure and magnetic order, so another form may come lower under strain. Dipoles come from the stress less the perfect supercell's, averaged over the defect's own symmetry.", "known_error": "On about 4×4×4 k-points the main method (PBEsol, or RPBE in Fe, Co and Ni) missed 63 measured volumes of solutes and vacancies in elemental metals by just over 25% of their mean size on average, with every clear sign right, which narrowly fails a mark that was set beforehand. It was worst in iron and for both vacancies that were checked, whose contractions came out about twice the measured ones. No compound was checked. The series' departures from straight lines depend on the k-mesh, and are unsure.", "definitions": "Strain and stress are positive in tension. The conventional cell's a lies along x and its b in the plane of x and y, and tensors are listed as xx, yy, zz, yz, xz and xy. The elastic dipole is minus the formation energy's slope in the strain, with the atoms' chemical potentials fixed. The relaxation volume is that energy's slope in the pressure, where 1 Å³ is 6.24 meV/GPa. It's the crystal's change of volume at a fixed number of sites. An atom's listed neighbours are only its nearest, and may leave out bonds that are over about a tenth longer. Under biaxial strain the crystal is a film on the named plane with a free face, and under uniaxial stress a bar along the named direction with free sides, both by linear elasticity.", "notes": [], "host_crystal": {"space_group": "Fm-3m", "a_b_c_Å": {"PBEsol": [4.204, 4.204, 4.204], "r²SCAN": [4.232, 4.232, 4.232], "RPBE": [4.274, 4.274, 4.274]}, "volume_per_atom_Å3": {"PBEsol": 9.29, "r²SCAN": 9.47, "RPBE": 9.76}, "bulk_modulus_GPa": {"PBEsol": 301, "r²SCAN": 296, "RPBE": 262}, "elastic_constants_in_PBEsol_GPa": {"C11": 644, "C12": 129, "C44": 173}}, "structure_in_PBEsol": {"point_group_within_0.04_Å": "3m", "in_words": "One Be has 3 N at 1.79 Å, and lies 0.44 Å from a site of Ti, which in the perfect crystal has 6 neighbours at a mean 2.10 Å.", "nearest_atoms_Å": ["Be 0.00 0.00 0.00", "N -0.24 1.76 0.24", "N 1.76 -0.24 0.24", "N -0.24 -0.24 -1.76"]}, "Bader_charges_and_volumes_in_PBEsol": "Be +1.71 e and 1.8 Å³; the perfect host's N -1.73 e and 10.8 Å³; the perfect host's Ti +1.73 e and 7.8 Å³", "elastic_dipole_eV": {"PBEsol": [-5.8, -5.8, -5.8, -0.8, -0.8, 0.8], "r²SCAN": [-5.0, -5.0, -5.0, -1.3, -1.3, 1.3], "RPBE": [-4.4, -4.4, -4.4, -1.2, -1.2, 1.2]}, "relaxation_volume_Å3": {"PBEsol": -3.1, "r²SCAN": -2.7, "RPBE": -2.7}, "slopes_of_the_formation_energy": {"meV_per_%_of_biaxial_strain": {"(0 0 1)": {"PBEsol": 93, "r²SCAN": 77, "RPBE": 68}}, "meV_per_%_of_strain_under_uniaxial_stress": {"[1 0 0]": {"PBEsol": 39, "r²SCAN": 32, "RPBE": 28}}}, "agreement_of_the_methods": "Each of the defect's volumes and slopes has 3 methods. Of the 3 that aren't close to zero, they agree on every sign, and their range is a median 27% of the largest size.", "series_in_PBEsol": {"hydrostatic_pressure": {"volume_change_%": [-1.5, 0.0, 1.5], "pressure_GPa": [4.67, 0.0, -4.36], "defect": {"change_in_formation_energy_meV": [-95, 0, 80], "mean_distance_from_Be_to_its_3_nearest_N_Å": [1.808, 1.792, 1.781]}}, "biaxial_strain_on_(0 0 1)": {"strain_%": [-2.0, -1.0, 0.0, 1.0, 2.0], "stress_GPa": [-16.43, -7.69, 0.0, 6.76, 12.67], "volume_change_per_unit_strain": 1.6, "defect": {"change_in_formation_energy_meV": [-271, -113, 0, 76, 118], "mean_distance_from_Be_to_its_3_nearest_N_Å": [1.866, 1.813, 1.792, 1.783, 1.779]}}, "uniaxial_stress_along_[1 0 0]": {"strain_%": [-1.0, 0.0, 1.0], "stress_GPa": [-6.35, 0.0, 5.67], "volume_change_per_unit_strain": 0.67, "defect": {"change_in_formation_energy_meV": [-48, 0, 31], "mean_distance_from_Be_to_its_3_nearest_N_Å": [1.801, 1.792, 1.788]}}}, "run_times": ["PBEsol relaxation, in the DFT code (128 atoms): 118 s on 32 vCPUs (Intel Xeon).", "PBEsol relaxation and search for lower states of the perfect supercell, in the DFT code (128 atoms): 64 s on 32 vCPUs (AMD EPYC).", "PBEsol relaxation and search for lower states, in the DFT code (128 atoms): 1,470 s on 32 vCPUs (Intel Xeon).", "PBEsol relaxations and searches for lower states under strain of the perfect supercell, in the DFT code, 3 runs (128 atoms): 137 to 483 s each on 32 vCPUs (AMD EPYC).", "PBEsol relaxations and searches for lower states under strain, in the DFT code, 3 runs (128 atoms): 1,413 to 3,067 s each on 32 vCPUs (AMD EPYC, Intel Xeon).", "PBEsol relaxations and searches for lower states under strain, in the DFT code, in which at least one calculation stopped for want of memory, 2 runs (128 atoms): 417 to 659 s each on 32 vCPUs (AMD EPYC, Intel Xeon).", "r²SCAN relaxation and search for lower states of the perfect supercell, in the DFT code (128 atoms): 95 s on 32 vCPUs (AMD EPYC).", "r²SCAN relaxation and search for lower states, in the DFT code (128 atoms): 1,169 s on 32 vCPUs (AMD EPYC 9755).", "RPBE relaxation and search for lower states of the perfect supercell, in the DFT code (128 atoms): 60 s on 32 vCPUs (AMD EPYC).", "RPBE relaxation and search for lower states, in the DFT code (128 atoms): 676 s on 32 vCPUs (AMD EPYC 9755)."]}